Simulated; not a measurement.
{"series": "Trapped holes in amorphous In–Zn oxide (In:Zn = 1:5)", "what_changes": "the site", "about": "These values are gathered from the members' own records, and the series may have further members that aren't given here. A pair of members is compared in the methods that have both. The methods disagree on it if two put it in opposite orders, each by more than any stated margin, and it's otherwise too close to tell if one is within that margin. Signs are counted likewise. A percentage is null where the mean size is within the margin. Agreement between methods doesn't show that they're right.", "quantities": [{"quantity": "the level (+2/0) from the conduction edge, in eV", "methods_and_checks": ["Plane-wave PAW DFT in our DFT code, in periodic amorphous cells of about 72 metal atoms that a learned potential quenched and r²SCAN relaxed. r²SCAN found the structures, and the hybrids are single points there. DD-PBE0 has 1/ε∞ of exact exchange, and HISS is a double range-separated hybrid. Each site is an O that was chosen for having the largest share of its cell's highest filled level in r²SCAN. \"HSE06, relaxed\" is no single point, but has each structure converged again in HSE06. At each charge DFT relaxed starting structures about the site. Where a first round of those gave a form of the wanted sort, with an even number of electrons, a learned potential proposed more. The lowest form of that sort was taken, which needn't be the lowest in the cell. Where hops were searched, it then settled, step by step, into any lower minimum that it reaches with its charge kept, either over less than 0.2 eV or, if that minimum is no hop away, by a way no higher than its lowest hop. The film wasn't annealed about it. No atom comes or goes, and charge 0 is the perfect film. At +2 two O are bonded, as a peroxide. The first starts lay within about 3.5 Å of the chosen O, and were followed wherever they relaxed to. At +1 one hole is trapped, within 4.2 Å of the chosen O, and may lie on other atoms. A single hole counts as trapped if two atoms have at least 0.45 of its spin in r²SCAN, by Hirshfeld's moments. r²SCAN tends to spread a hole, and to distort the film too little about it. It may find none where a hybrid would, and the hybrids' single points may bind one too weakly. That, or a missed form, would make the correlation energy U too low. So a hole was also relaxed in HSE06 directly, with the metals pushed back from one O near the defect, and the spin set there. It began from r²SCAN's lowest minimum, or from the form with no hole, and r²SCAN's starts may include its result. In \"HSE06, relaxed\", levels and comparisons between sites take the lower of the two forms, unless that hole went over 4.2 Å away. Where it's over 0.1 eV the lower, those comparisons leave out the other methods' values that involve this charge, as a film's means always do. They leave out those values in every method where HSE06's hole didn't stay at the defect, and r²SCAN's lies over 0.2 eV above one that spread or went elsewhere. A formation energy has the Fermi level at the same method's conduction edge and has Kumagai and Oba's correction for a charge's images. A level (q/q′) is the Fermi level at which those charges' lowest forms tie. Unless they say otherwise, levels are counted from the same method's conduction edge in the perfect cell, with its atoms at rest, so a positive one is in the band. The valence edge is that cell's highest filled level, and a level under it means that the holes would rather be in the band. Two charges' forms may lie at different places, and what is calculated from both then includes the energy of that move. A site that has no such form, as one that traps nothing, has no value. At 30 sites of ten such defects in three compositions, r²SCAN's search was repeated with up to twice the starts and other random shakes. Of their 55 forms, 51 kept their energy within 0.05 eV. The other four differed by 0.3 to 0.5 eV (20 to 35% of r²SCAN's mean gap), two each way, so a search can miss a lower form. In cells four times as large, relaxed again in r²SCAN at the lower cutoff and with no new search, 55 formation energies moved by 0.13 eV, and 39 levels by 0.12 (root mean squares; both about 9% of that gap). Those of charged added O, of two holes and of two trapped electrons moved by up to 0.5. One lone hole spread further there. At the same structures, 16 r²SCAN levels differed in VASP by 0.04 eV, and 47 formation energies by 0.08 (root mean squares; 3 and 6% of that gap). From each method's conduction edge, 27 two-electron levels of added O, and of N, F or Cl in an O's place, lay on average 0.60 eV higher in r²SCAN than in the RPA with G₀W₀'s edge, and 0.42 higher in HSE06 (20 and 14% of G₀W₀'s gap). DD-PBE0's and HISS's differed from the RPA's by 2 and 4% of it (root mean squares). No energy or level of this defect in an amorphous film was compared with a measurement, so those and their trends with composition are unchecked. We found no sound measured energy of a peroxide of In, Ga or Zn. In crystals, the enthalpies of making Li₂O₂, SrO₂ and BaO₂ from their metals' oxides and O₂ were compared with measured ones, at 298 K and with r²SCAN's harmonic modes. HSE06's were too high by 0.29 eV for each added O (a root mean square; 49% of their size), which misses our bar of 0.2 eV, DD-PBE0's by 49%, HISS's by 41% and r²SCAN's by 27%. HSE06's changes between metals were off by 17% of the measured changes, within our bar of 50%. In crystalline β-Ga₂O₃ a spin resonance is put down to a hole that traps itself on one O, though that is disputed. r²SCAN's search found none there, which is a miss. HSE06's direct relaxation was added after that, and so doesn't count, but traps one, with its level 0.14 eV (3% of the gap) over the valence edge. HSE06's gap of amorphous InGaZnO₄ is 21% under measured ones, and DD-PBE0's and HISS's are 8 to 9% over."], "members": [{"member": "cell 1, site 117", "r²SCAN": -1.39, "HSE06": -1.64, "DD-PBE0": -1.96, "HISS": -2.15, "HSE06, relaxed": -1.65}, {"member": "cell 2, site 144", "r²SCAN": -1.16, "HSE06": -1.36, "DD-PBE0": -1.68, "HISS": -1.82, "HSE06, relaxed": -1.37}, {"member": "cell 3, site 104", "r²SCAN": -1.08, "HSE06": -1.25, "DD-PBE0": -1.57, "HISS": -1.64, "HSE06, relaxed": -1.26}, {"member": "cell 4, site 98", "r²SCAN": -0.97, "HSE06": -1.15, "DD-PBE0": -1.46, "HISS": -1.6, "HSE06, relaxed": -1.17}, {"member": "cell 5, site 73", "r²SCAN": -1.43, "HSE06": -1.61, "DD-PBE0": -1.93, "HISS": -2.03, "HSE06, relaxed": -1.62}, {"member": "cell 6, site 128", "r²SCAN": -1.23, "HSE06": -1.4, "DD-PBE0": -1.72, "HISS": -1.88, "HSE06, relaxed": -1.41}], "agreement": {"margin": 0.05, "all methods": {"on_each_member's_sign": {"agree": 6, "disagree": 0}, "on_each_pair's_order": {"agree": 12, "disagree": 0, "too_close_to_tell": 3}}, "HSE06 against r²SCAN": {"on_each_member's_sign": {"agree": 6, "disagree": 0}, "on_each_pair's_order": {"agree": 13, "disagree": 0, "too_close_to_tell": 2}, "mean_difference": -0.192, "mean_absolute_difference_as_percent_of_the_mean_size": 15.8, "mean_absolute_difference_in_changes_between_members_as_percent_of_their_mean_size": 14.8}, "DD-PBE0 against r²SCAN": {"on_each_member's_sign": {"agree": 6, "disagree": 0}, "on_each_pair's_order": {"agree": 13, "disagree": 0, "too_close_to_tell": 2}, "mean_difference": -0.51, "mean_absolute_difference_as_percent_of_the_mean_size": 42.1, "mean_absolute_difference_in_changes_between_members_as_percent_of_their_mean_size": 15.2}, "HISS against r²SCAN": {"on_each_member's_sign": {"agree": 6, "disagree": 0}, "on_each_pair's_order": {"agree": 13, "disagree": 0, "too_close_to_tell": 2}, "mean_difference": -0.643, "mean_absolute_difference_as_percent_of_the_mean_size": 53.2, "mean_absolute_difference_in_changes_between_members_as_percent_of_their_mean_size": 36.4}, "HSE06, relaxed against r²SCAN": {"on_each_member's_sign": {"agree": 6, "disagree": 0}, "on_each_pair's_order": {"agree": 13, "disagree": 0, "too_close_to_tell": 2}, "mean_difference": -0.203, "mean_absolute_difference_as_percent_of_the_mean_size": 16.8, "mean_absolute_difference_in_changes_between_members_as_percent_of_their_mean_size": 15.2}}}, {"quantity": "the level (+2/+1) from the conduction edge, in eV", "methods_and_checks": ["Plane-wave PAW DFT in our DFT code, in periodic amorphous cells of about 72 metal atoms that a learned potential quenched and r²SCAN relaxed. r²SCAN found the structures, and the hybrids are single points there. DD-PBE0 has 1/ε∞ of exact exchange, and HISS is a double range-separated hybrid. Each site is an O that was chosen for having the largest share of its cell's highest filled level in r²SCAN. \"HSE06, relaxed\" is no single point, but has each structure converged again in HSE06. At each charge DFT relaxed starting structures about the site. Where a first round of those gave a form of the wanted sort, with an even number of electrons, a learned potential proposed more. The lowest form of that sort was taken, which needn't be the lowest in the cell. Where hops were searched, it then settled, step by step, into any lower minimum that it reaches with its charge kept, either over less than 0.2 eV or, if that minimum is no hop away, by a way no higher than its lowest hop. The film wasn't annealed about it. No atom comes or goes, and charge 0 is the perfect film. At +2 two O are bonded, as a peroxide. The first starts lay within about 3.5 Å of the chosen O, and were followed wherever they relaxed to. At +1 one hole is trapped, within 4.2 Å of the chosen O, and may lie on other atoms. A single hole counts as trapped if two atoms have at least 0.45 of its spin in r²SCAN, by Hirshfeld's moments. r²SCAN tends to spread a hole, and to distort the film too little about it. It may find none where a hybrid would, and the hybrids' single points may bind one too weakly. That, or a missed form, would make the correlation energy U too low. So a hole was also relaxed in HSE06 directly, with the metals pushed back from one O near the defect, and the spin set there. It began from r²SCAN's lowest minimum, or from the form with no hole, and r²SCAN's starts may include its result. In \"HSE06, relaxed\", levels and comparisons between sites take the lower of the two forms, unless that hole went over 4.2 Å away. Where it's over 0.1 eV the lower, those comparisons leave out the other methods' values that involve this charge, as a film's means always do. They leave out those values in every method where HSE06's hole didn't stay at the defect, and r²SCAN's lies over 0.2 eV above one that spread or went elsewhere. A formation energy has the Fermi level at the same method's conduction edge and has Kumagai and Oba's correction for a charge's images. A level (q/q′) is the Fermi level at which those charges' lowest forms tie. Unless they say otherwise, levels are counted from the same method's conduction edge in the perfect cell, with its atoms at rest, so a positive one is in the band. The valence edge is that cell's highest filled level, and a level under it means that the holes would rather be in the band. Two charges' forms may lie at different places, and what is calculated from both then includes the energy of that move. A site that has no such form, as one that traps nothing, has no value. At 30 sites of ten such defects in three compositions, r²SCAN's search was repeated with up to twice the starts and other random shakes. Of their 55 forms, 51 kept their energy within 0.05 eV. The other four differed by 0.3 to 0.5 eV (20 to 35% of r²SCAN's mean gap), two each way, so a search can miss a lower form. In cells four times as large, relaxed again in r²SCAN at the lower cutoff and with no new search, 55 formation energies moved by 0.13 eV, and 39 levels by 0.12 (root mean squares; both about 9% of that gap). Those of charged added O, of two holes and of two trapped electrons moved by up to 0.5. One lone hole spread further there. At the same structures, 16 r²SCAN levels differed in VASP by 0.04 eV, and 47 formation energies by 0.08 (root mean squares; 3 and 6% of that gap). From each method's conduction edge, 27 two-electron levels of added O, and of N, F or Cl in an O's place, lay on average 0.60 eV higher in r²SCAN than in the RPA with G₀W₀'s edge, and 0.42 higher in HSE06 (20 and 14% of G₀W₀'s gap). DD-PBE0's and HISS's differed from the RPA's by 2 and 4% of it (root mean squares). No energy or level of this defect in an amorphous film was compared with a measurement, so those and their trends with composition are unchecked. We found no sound measured energy of a peroxide of In, Ga or Zn. In crystals, the enthalpies of making Li₂O₂, SrO₂ and BaO₂ from their metals' oxides and O₂ were compared with measured ones, at 298 K and with r²SCAN's harmonic modes. HSE06's were too high by 0.29 eV for each added O (a root mean square; 49% of their size), which misses our bar of 0.2 eV, DD-PBE0's by 49%, HISS's by 41% and r²SCAN's by 27%. HSE06's changes between metals were off by 17% of the measured changes, within our bar of 50%. In crystalline β-Ga₂O₃ a spin resonance is put down to a hole that traps itself on one O, though that is disputed. r²SCAN's search found none there, which is a miss. HSE06's direct relaxation was added after that, and so doesn't count, but traps one, with its level 0.14 eV (3% of the gap) over the valence edge. HSE06's gap of amorphous InGaZnO₄ is 21% under measured ones, and DD-PBE0's and HISS's are 8 to 9% over."], "members": [{"member": "cell 1, site 117", "HSE06, relaxed": -1.54}, {"member": "cell 2, site 144", "HSE06, relaxed": -1.1}, {"member": "cell 3, site 104", "r²SCAN": -1.2, "HSE06": -0.8, "DD-PBE0": -1.09, "HISS": -0.95, "HSE06, relaxed": -1.05}, {"member": "cell 4, site 98", "r²SCAN": -0.98, "HSE06": -0.78, "DD-PBE0": -1.08, "HISS": -1.1, "HSE06, relaxed": -0.89}, {"member": "cell 5, site 73", "HSE06, relaxed": -1.25}, {"member": "cell 6, site 128", "HSE06, relaxed": -1.09}], "agreement": {"margin": 0.05, "all methods": {"on_each_member's_sign": {"agree": 2, "disagree": 0}, "on_each_pair's_order": {"agree": 0, "disagree": 1}}, "r²SCAN against HSE06, relaxed": {"on_each_member's_sign": {"agree": 2, "disagree": 0}, "on_each_pair's_order": {"agree": 1, "disagree": 0}, "mean_difference": -0.12, "mean_absolute_difference_as_percent_of_the_mean_size": 12.4, "mean_absolute_difference_in_changes_between_members_as_percent_of_their_mean_size": 37.5}, "HSE06 against HSE06, relaxed": {"on_each_member's_sign": {"agree": 2, "disagree": 0}, "on_each_pair's_order": {"agree": 0, "disagree": 0, "too_close_to_tell": 1}, "mean_difference": 0.18, "mean_absolute_difference_as_percent_of_the_mean_size": 18.6, "mean_absolute_difference_in_changes_between_members_as_percent_of_their_mean_size": 87.5}, "DD-PBE0 against HSE06, relaxed": {"on_each_member's_sign": {"agree": 2, "disagree": 0}, "on_each_pair's_order": {"agree": 0, "disagree": 0, "too_close_to_tell": 1}, "mean_difference": -0.115, "mean_absolute_difference_as_percent_of_the_mean_size": 11.9, "mean_absolute_difference_in_changes_between_members_as_percent_of_their_mean_size": 93.7}, "HISS against HSE06, relaxed": {"on_each_member's_sign": {"agree": 2, "disagree": 0}, "on_each_pair's_order": {"agree": 0, "disagree": 1}, "mean_difference": -0.055, "mean_absolute_difference_as_percent_of_the_mean_size": 16.0, "mean_absolute_difference_in_changes_between_members_as_percent_of_their_mean_size": 193.8}}}, {"quantity": "the level (+1/0) from the conduction edge, in eV", "methods_and_checks": ["Plane-wave PAW DFT in our DFT code, in periodic amorphous cells of about 72 metal atoms that a learned potential quenched and r²SCAN relaxed. r²SCAN found the structures, and the hybrids are single points there. DD-PBE0 has 1/ε∞ of exact exchange, and HISS is a double range-separated hybrid. Each site is an O that was chosen for having the largest share of its cell's highest filled level in r²SCAN. \"HSE06, relaxed\" is no single point, but has each structure converged again in HSE06. At each charge DFT relaxed starting structures about the site. Where a first round of those gave a form of the wanted sort, with an even number of electrons, a learned potential proposed more. The lowest form of that sort was taken, which needn't be the lowest in the cell. Where hops were searched, it then settled, step by step, into any lower minimum that it reaches with its charge kept, either over less than 0.2 eV or, if that minimum is no hop away, by a way no higher than its lowest hop. The film wasn't annealed about it. No atom comes or goes, and charge 0 is the perfect film. At +2 two O are bonded, as a peroxide. The first starts lay within about 3.5 Å of the chosen O, and were followed wherever they relaxed to. At +1 one hole is trapped, within 4.2 Å of the chosen O, and may lie on other atoms. A single hole counts as trapped if two atoms have at least 0.45 of its spin in r²SCAN, by Hirshfeld's moments. r²SCAN tends to spread a hole, and to distort the film too little about it. It may find none where a hybrid would, and the hybrids' single points may bind one too weakly. That, or a missed form, would make the correlation energy U too low. So a hole was also relaxed in HSE06 directly, with the metals pushed back from one O near the defect, and the spin set there. It began from r²SCAN's lowest minimum, or from the form with no hole, and r²SCAN's starts may include its result. In \"HSE06, relaxed\", levels and comparisons between sites take the lower of the two forms, unless that hole went over 4.2 Å away. Where it's over 0.1 eV the lower, those comparisons leave out the other methods' values that involve this charge, as a film's means always do. They leave out those values in every method where HSE06's hole didn't stay at the defect, and r²SCAN's lies over 0.2 eV above one that spread or went elsewhere. A formation energy has the Fermi level at the same method's conduction edge and has Kumagai and Oba's correction for a charge's images. A level (q/q′) is the Fermi level at which those charges' lowest forms tie. Unless they say otherwise, levels are counted from the same method's conduction edge in the perfect cell, with its atoms at rest, so a positive one is in the band. The valence edge is that cell's highest filled level, and a level under it means that the holes would rather be in the band. Two charges' forms may lie at different places, and what is calculated from both then includes the energy of that move. A site that has no such form, as one that traps nothing, has no value. At 30 sites of ten such defects in three compositions, r²SCAN's search was repeated with up to twice the starts and other random shakes. Of their 55 forms, 51 kept their energy within 0.05 eV. The other four differed by 0.3 to 0.5 eV (20 to 35% of r²SCAN's mean gap), two each way, so a search can miss a lower form. In cells four times as large, relaxed again in r²SCAN at the lower cutoff and with no new search, 55 formation energies moved by 0.13 eV, and 39 levels by 0.12 (root mean squares; both about 9% of that gap). Those of charged added O, of two holes and of two trapped electrons moved by up to 0.5. One lone hole spread further there. At the same structures, 16 r²SCAN levels differed in VASP by 0.04 eV, and 47 formation energies by 0.08 (root mean squares; 3 and 6% of that gap). From each method's conduction edge, 27 two-electron levels of added O, and of N, F or Cl in an O's place, lay on average 0.60 eV higher in r²SCAN than in the RPA with G₀W₀'s edge, and 0.42 higher in HSE06 (20 and 14% of G₀W₀'s gap). DD-PBE0's and HISS's differed from the RPA's by 2 and 4% of it (root mean squares). No energy or level of this defect in an amorphous film was compared with a measurement, so those and their trends with composition are unchecked. We found no sound measured energy of a peroxide of In, Ga or Zn. In crystals, the enthalpies of making Li₂O₂, SrO₂ and BaO₂ from their metals' oxides and O₂ were compared with measured ones, at 298 K and with r²SCAN's harmonic modes. HSE06's were too high by 0.29 eV for each added O (a root mean square; 49% of their size), which misses our bar of 0.2 eV, DD-PBE0's by 49%, HISS's by 41% and r²SCAN's by 27%. HSE06's changes between metals were off by 17% of the measured changes, within our bar of 50%. In crystalline β-Ga₂O₃ a spin resonance is put down to a hole that traps itself on one O, though that is disputed. r²SCAN's search found none there, which is a miss. HSE06's direct relaxation was added after that, and so doesn't count, but traps one, with its level 0.14 eV (3% of the gap) over the valence edge. HSE06's gap of amorphous InGaZnO₄ is 21% under measured ones, and DD-PBE0's and HISS's are 8 to 9% over."], "members": [{"member": "cell 1, site 117", "HSE06, relaxed": -1.75}, {"member": "cell 2, site 144", "HSE06, relaxed": -1.63}, {"member": "cell 3, site 104", "r²SCAN": -0.96, "HSE06": -1.7, "DD-PBE0": -2.04, "HISS": -2.32, "HSE06, relaxed": -1.47}, {"member": "cell 4, site 98", "r²SCAN": -0.96, "HSE06": -1.51, "DD-PBE0": -1.84, "HISS": -2.11, "HSE06, relaxed": -1.45}, {"member": "cell 5, site 73", "HSE06, relaxed": -1.99}, {"member": "cell 6, site 128", "HSE06, relaxed": -1.73}], "agreement": {"margin": 0.05, "all methods": {"on_each_member's_sign": {"agree": 2, "disagree": 0}, "on_each_pair's_order": {"agree": 0, "disagree": 0, "too_close_to_tell": 1}}, "r²SCAN against HSE06, relaxed": {"on_each_member's_sign": {"agree": 2, "disagree": 0}, "on_each_pair's_order": {"agree": 0, "disagree": 0, "too_close_to_tell": 1}, "mean_difference": 0.5, "mean_absolute_difference_as_percent_of_the_mean_size": 34.2, "mean_absolute_difference_in_changes_between_members_as_percent_of_their_mean_size": null}, "HSE06 against HSE06, relaxed": {"on_each_member's_sign": {"agree": 2, "disagree": 0}, "on_each_pair's_order": {"agree": 0, "disagree": 0, "too_close_to_tell": 1}, "mean_difference": -0.145, "mean_absolute_difference_as_percent_of_the_mean_size": 9.9, "mean_absolute_difference_in_changes_between_members_as_percent_of_their_mean_size": null}, "DD-PBE0 against HSE06, relaxed": {"on_each_member's_sign": {"agree": 2, "disagree": 0}, "on_each_pair's_order": {"agree": 0, "disagree": 0, "too_close_to_tell": 1}, "mean_difference": -0.48, "mean_absolute_difference_as_percent_of_the_mean_size": 32.9, "mean_absolute_difference_in_changes_between_members_as_percent_of_their_mean_size": null}, "HISS against HSE06, relaxed": {"on_each_member's_sign": {"agree": 2, "disagree": 0}, "on_each_pair's_order": {"agree": 0, "disagree": 0, "too_close_to_tell": 1}, "mean_difference": -0.755, "mean_absolute_difference_as_percent_of_the_mean_size": 51.7, "mean_absolute_difference_in_changes_between_members_as_percent_of_their_mean_size": null}}}, {"quantity": "the level (+2/0) over the valence edge, in eV", "methods_and_checks": ["Plane-wave PAW DFT in our DFT code, in periodic amorphous cells of about 72 metal atoms that a learned potential quenched and r²SCAN relaxed. r²SCAN found the structures, and the hybrids are single points there. DD-PBE0 has 1/ε∞ of exact exchange, and HISS is a double range-separated hybrid. Each site is an O that was chosen for having the largest share of its cell's highest filled level in r²SCAN. \"HSE06, relaxed\" is no single point, but has each structure converged again in HSE06. At each charge DFT relaxed starting structures about the site. Where a first round of those gave a form of the wanted sort, with an even number of electrons, a learned potential proposed more. The lowest form of that sort was taken, which needn't be the lowest in the cell. Where hops were searched, it then settled, step by step, into any lower minimum that it reaches with its charge kept, either over less than 0.2 eV or, if that minimum is no hop away, by a way no higher than its lowest hop. The film wasn't annealed about it. No atom comes or goes, and charge 0 is the perfect film. At +2 two O are bonded, as a peroxide. The first starts lay within about 3.5 Å of the chosen O, and were followed wherever they relaxed to. At +1 one hole is trapped, within 4.2 Å of the chosen O, and may lie on other atoms. A single hole counts as trapped if two atoms have at least 0.45 of its spin in r²SCAN, by Hirshfeld's moments. r²SCAN tends to spread a hole, and to distort the film too little about it. It may find none where a hybrid would, and the hybrids' single points may bind one too weakly. That, or a missed form, would make the correlation energy U too low. So a hole was also relaxed in HSE06 directly, with the metals pushed back from one O near the defect, and the spin set there. It began from r²SCAN's lowest minimum, or from the form with no hole, and r²SCAN's starts may include its result. In \"HSE06, relaxed\", levels and comparisons between sites take the lower of the two forms, unless that hole went over 4.2 Å away. Where it's over 0.1 eV the lower, those comparisons leave out the other methods' values that involve this charge, as a film's means always do. They leave out those values in every method where HSE06's hole didn't stay at the defect, and r²SCAN's lies over 0.2 eV above one that spread or went elsewhere. A formation energy has the Fermi level at the same method's conduction edge and has Kumagai and Oba's correction for a charge's images. A level (q/q′) is the Fermi level at which those charges' lowest forms tie. Unless they say otherwise, levels are counted from the same method's conduction edge in the perfect cell, with its atoms at rest, so a positive one is in the band. The valence edge is that cell's highest filled level, and a level under it means that the holes would rather be in the band. Two charges' forms may lie at different places, and what is calculated from both then includes the energy of that move. A site that has no such form, as one that traps nothing, has no value. At 30 sites of ten such defects in three compositions, r²SCAN's search was repeated with up to twice the starts and other random shakes. Of their 55 forms, 51 kept their energy within 0.05 eV. The other four differed by 0.3 to 0.5 eV (20 to 35% of r²SCAN's mean gap), two each way, so a search can miss a lower form. In cells four times as large, relaxed again in r²SCAN at the lower cutoff and with no new search, 55 formation energies moved by 0.13 eV, and 39 levels by 0.12 (root mean squares; both about 9% of that gap). Those of charged added O, of two holes and of two trapped electrons moved by up to 0.5. One lone hole spread further there. At the same structures, 16 r²SCAN levels differed in VASP by 0.04 eV, and 47 formation energies by 0.08 (root mean squares; 3 and 6% of that gap). From each method's conduction edge, 27 two-electron levels of added O, and of N, F or Cl in an O's place, lay on average 0.60 eV higher in r²SCAN than in the RPA with G₀W₀'s edge, and 0.42 higher in HSE06 (20 and 14% of G₀W₀'s gap). DD-PBE0's and HISS's differed from the RPA's by 2 and 4% of it (root mean squares). No energy or level of this defect in an amorphous film was compared with a measurement, so those and their trends with composition are unchecked. We found no sound measured energy of a peroxide of In, Ga or Zn. In crystals, the enthalpies of making Li₂O₂, SrO₂ and BaO₂ from their metals' oxides and O₂ were compared with measured ones, at 298 K and with r²SCAN's harmonic modes. HSE06's were too high by 0.29 eV for each added O (a root mean square; 49% of their size), which misses our bar of 0.2 eV, DD-PBE0's by 49%, HISS's by 41% and r²SCAN's by 27%. HSE06's changes between metals were off by 17% of the measured changes, within our bar of 50%. In crystalline β-Ga₂O₃ a spin resonance is put down to a hole that traps itself on one O, though that is disputed. r²SCAN's search found none there, which is a miss. HSE06's direct relaxation was added after that, and so doesn't count, but traps one, with its level 0.14 eV (3% of the gap) over the valence edge. HSE06's gap of amorphous InGaZnO₄ is 21% under measured ones, and DD-PBE0's and HISS's are 8 to 9% over."], "members": [{"member": "cell 1, site 117", "r²SCAN": -0.47, "HSE06": 0.41, "DD-PBE0": 0.8, "HISS": 0.77, "HSE06, relaxed": 0.42}, {"member": "cell 2, site 144", "r²SCAN": -0.3, "HSE06": 0.59, "DD-PBE0": 0.99, "HISS": 1.0, "HSE06, relaxed": 0.62}, {"member": "cell 3, site 104", "r²SCAN": -0.21, "HSE06": 0.74, "DD-PBE0": 1.14, "HISS": 1.23, "HSE06, relaxed": 0.75}, {"member": "cell 4, site 98", "r²SCAN": -0.11, "HSE06": 0.83, "DD-PBE0": 1.23, "HISS": 1.26, "HSE06, relaxed": 0.85}, {"member": "cell 5, site 73", "r²SCAN": -0.39, "HSE06": 0.57, "DD-PBE0": 0.97, "HISS": 1.05, "HSE06, relaxed": 0.59}, {"member": "cell 6, site 128", "r²SCAN": -0.24, "HSE06": 0.72, "DD-PBE0": 1.11, "HISS": 1.15, "HSE06, relaxed": 0.73}], "agreement": {"margin": 0.05, "all methods": {"on_each_member's_sign": {"agree": 0, "disagree": 6}, "on_each_pair's_order": {"agree": 12, "disagree": 0, "too_close_to_tell": 3}}, "HSE06 against r²SCAN": {"on_each_member's_sign": {"agree": 0, "disagree": 6}, "on_each_pair's_order": {"agree": 13, "disagree": 0, "too_close_to_tell": 2}, "mean_difference": 0.93, "mean_absolute_difference_as_percent_of_the_mean_size": 324.4, "mean_absolute_difference_in_changes_between_members_as_percent_of_their_mean_size": 25.8}, "DD-PBE0 against r²SCAN": {"on_each_member's_sign": {"agree": 0, "disagree": 6}, "on_each_pair's_order": {"agree": 13, "disagree": 0, "too_close_to_tell": 2}, "mean_difference": 1.33, "mean_absolute_difference_as_percent_of_the_mean_size": 462.8, "mean_absolute_difference_in_changes_between_members_as_percent_of_their_mean_size": 26.7}, "HISS against r²SCAN": {"on_each_member's_sign": {"agree": 0, "disagree": 6}, "on_each_pair's_order": {"agree": 12, "disagree": 0, "too_close_to_tell": 3}, "mean_difference": 1.36, "mean_absolute_difference_as_percent_of_the_mean_size": 475.6, "mean_absolute_difference_in_changes_between_members_as_percent_of_their_mean_size": 60.0}, "HSE06, relaxed against r²SCAN": {"on_each_member's_sign": {"agree": 0, "disagree": 6}, "on_each_pair's_order": {"agree": 13, "disagree": 0, "too_close_to_tell": 2}, "mean_difference": 0.947, "mean_absolute_difference_as_percent_of_the_mean_size": 330.2, "mean_absolute_difference_in_changes_between_members_as_percent_of_their_mean_size": 25.0}}}, {"quantity": "the level (+2/+1) over the valence edge, in eV", "methods_and_checks": ["Plane-wave PAW DFT in our DFT code, in periodic amorphous cells of about 72 metal atoms that a learned potential quenched and r²SCAN relaxed. r²SCAN found the structures, and the hybrids are single points there. DD-PBE0 has 1/ε∞ of exact exchange, and HISS is a double range-separated hybrid. Each site is an O that was chosen for having the largest share of its cell's highest filled level in r²SCAN. \"HSE06, relaxed\" is no single point, but has each structure converged again in HSE06. At each charge DFT relaxed starting structures about the site. Where a first round of those gave a form of the wanted sort, with an even number of electrons, a learned potential proposed more. The lowest form of that sort was taken, which needn't be the lowest in the cell. Where hops were searched, it then settled, step by step, into any lower minimum that it reaches with its charge kept, either over less than 0.2 eV or, if that minimum is no hop away, by a way no higher than its lowest hop. The film wasn't annealed about it. No atom comes or goes, and charge 0 is the perfect film. At +2 two O are bonded, as a peroxide. The first starts lay within about 3.5 Å of the chosen O, and were followed wherever they relaxed to. At +1 one hole is trapped, within 4.2 Å of the chosen O, and may lie on other atoms. A single hole counts as trapped if two atoms have at least 0.45 of its spin in r²SCAN, by Hirshfeld's moments. r²SCAN tends to spread a hole, and to distort the film too little about it. It may find none where a hybrid would, and the hybrids' single points may bind one too weakly. That, or a missed form, would make the correlation energy U too low. So a hole was also relaxed in HSE06 directly, with the metals pushed back from one O near the defect, and the spin set there. It began from r²SCAN's lowest minimum, or from the form with no hole, and r²SCAN's starts may include its result. In \"HSE06, relaxed\", levels and comparisons between sites take the lower of the two forms, unless that hole went over 4.2 Å away. Where it's over 0.1 eV the lower, those comparisons leave out the other methods' values that involve this charge, as a film's means always do. They leave out those values in every method where HSE06's hole didn't stay at the defect, and r²SCAN's lies over 0.2 eV above one that spread or went elsewhere. A formation energy has the Fermi level at the same method's conduction edge and has Kumagai and Oba's correction for a charge's images. A level (q/q′) is the Fermi level at which those charges' lowest forms tie. Unless they say otherwise, levels are counted from the same method's conduction edge in the perfect cell, with its atoms at rest, so a positive one is in the band. The valence edge is that cell's highest filled level, and a level under it means that the holes would rather be in the band. Two charges' forms may lie at different places, and what is calculated from both then includes the energy of that move. A site that has no such form, as one that traps nothing, has no value. At 30 sites of ten such defects in three compositions, r²SCAN's search was repeated with up to twice the starts and other random shakes. Of their 55 forms, 51 kept their energy within 0.05 eV. The other four differed by 0.3 to 0.5 eV (20 to 35% of r²SCAN's mean gap), two each way, so a search can miss a lower form. In cells four times as large, relaxed again in r²SCAN at the lower cutoff and with no new search, 55 formation energies moved by 0.13 eV, and 39 levels by 0.12 (root mean squares; both about 9% of that gap). Those of charged added O, of two holes and of two trapped electrons moved by up to 0.5. One lone hole spread further there. At the same structures, 16 r²SCAN levels differed in VASP by 0.04 eV, and 47 formation energies by 0.08 (root mean squares; 3 and 6% of that gap). From each method's conduction edge, 27 two-electron levels of added O, and of N, F or Cl in an O's place, lay on average 0.60 eV higher in r²SCAN than in the RPA with G₀W₀'s edge, and 0.42 higher in HSE06 (20 and 14% of G₀W₀'s gap). DD-PBE0's and HISS's differed from the RPA's by 2 and 4% of it (root mean squares). No energy or level of this defect in an amorphous film was compared with a measurement, so those and their trends with composition are unchecked. We found no sound measured energy of a peroxide of In, Ga or Zn. In crystals, the enthalpies of making Li₂O₂, SrO₂ and BaO₂ from their metals' oxides and O₂ were compared with measured ones, at 298 K and with r²SCAN's harmonic modes. HSE06's were too high by 0.29 eV for each added O (a root mean square; 49% of their size), which misses our bar of 0.2 eV, DD-PBE0's by 49%, HISS's by 41% and r²SCAN's by 27%. HSE06's changes between metals were off by 17% of the measured changes, within our bar of 50%. In crystalline β-Ga₂O₃ a spin resonance is put down to a hole that traps itself on one O, though that is disputed. r²SCAN's search found none there, which is a miss. HSE06's direct relaxation was added after that, and so doesn't count, but traps one, with its level 0.14 eV (3% of the gap) over the valence edge. HSE06's gap of amorphous InGaZnO₄ is 21% under measured ones, and DD-PBE0's and HISS's are 8 to 9% over."], "members": [{"member": "cell 1, site 117", "HSE06, relaxed": 0.53}, {"member": "cell 2, site 144", "HSE06, relaxed": 0.89}, {"member": "cell 3, site 104", "r²SCAN": -0.33, "HSE06": 1.18, "DD-PBE0": 1.62, "HISS": 1.92, "HSE06, relaxed": 0.97}, {"member": "cell 4, site 98", "r²SCAN": -0.12, "HSE06": 1.2, "DD-PBE0": 1.61, "HISS": 1.77, "HSE06, relaxed": 1.13}, {"member": "cell 5, site 73", "HSE06, relaxed": 0.96}, {"member": "cell 6, site 128", "HSE06, relaxed": 1.05}], "agreement": {"margin": 0.05, "all methods": {"on_each_member's_sign": {"agree": 0, "disagree": 2}, "on_each_pair's_order": {"agree": 0, "disagree": 1}}, "r²SCAN against HSE06, relaxed": {"on_each_member's_sign": {"agree": 0, "disagree": 2}, "on_each_pair's_order": {"agree": 1, "disagree": 0}, "mean_difference": -1.27, "mean_absolute_difference_as_percent_of_the_mean_size": 121.4, "mean_absolute_difference_in_changes_between_members_as_percent_of_their_mean_size": 31.3}, "HSE06 against HSE06, relaxed": {"on_each_member's_sign": {"agree": 2, "disagree": 0}, "on_each_pair's_order": {"agree": 0, "disagree": 0, "too_close_to_tell": 1}, "mean_difference": 0.14, "mean_absolute_difference_as_percent_of_the_mean_size": 13.3, "mean_absolute_difference_in_changes_between_members_as_percent_of_their_mean_size": 87.5}, "DD-PBE0 against HSE06, relaxed": {"on_each_member's_sign": {"agree": 2, "disagree": 0}, "on_each_pair's_order": {"agree": 0, "disagree": 0, "too_close_to_tell": 1}, "mean_difference": 0.565, "mean_absolute_difference_as_percent_of_the_mean_size": 53.8, "mean_absolute_difference_in_changes_between_members_as_percent_of_their_mean_size": 106.3}, "HISS against HSE06, relaxed": {"on_each_member's_sign": {"agree": 2, "disagree": 0}, "on_each_pair's_order": {"agree": 0, "disagree": 1}, "mean_difference": 0.795, "mean_absolute_difference_as_percent_of_the_mean_size": 75.7, "mean_absolute_difference_in_changes_between_members_as_percent_of_their_mean_size": 193.7}}}, {"quantity": "the level (+1/0) over the valence edge, in eV", "methods_and_checks": ["Plane-wave PAW DFT in our DFT code, in periodic amorphous cells of about 72 metal atoms that a learned potential quenched and r²SCAN relaxed. r²SCAN found the structures, and the hybrids are single points there. DD-PBE0 has 1/ε∞ of exact exchange, and HISS is a double range-separated hybrid. Each site is an O that was chosen for having the largest share of its cell's highest filled level in r²SCAN. \"HSE06, relaxed\" is no single point, but has each structure converged again in HSE06. At each charge DFT relaxed starting structures about the site. Where a first round of those gave a form of the wanted sort, with an even number of electrons, a learned potential proposed more. The lowest form of that sort was taken, which needn't be the lowest in the cell. Where hops were searched, it then settled, step by step, into any lower minimum that it reaches with its charge kept, either over less than 0.2 eV or, if that minimum is no hop away, by a way no higher than its lowest hop. The film wasn't annealed about it. No atom comes or goes, and charge 0 is the perfect film. At +2 two O are bonded, as a peroxide. The first starts lay within about 3.5 Å of the chosen O, and were followed wherever they relaxed to. At +1 one hole is trapped, within 4.2 Å of the chosen O, and may lie on other atoms. A single hole counts as trapped if two atoms have at least 0.45 of its spin in r²SCAN, by Hirshfeld's moments. r²SCAN tends to spread a hole, and to distort the film too little about it. It may find none where a hybrid would, and the hybrids' single points may bind one too weakly. That, or a missed form, would make the correlation energy U too low. So a hole was also relaxed in HSE06 directly, with the metals pushed back from one O near the defect, and the spin set there. It began from r²SCAN's lowest minimum, or from the form with no hole, and r²SCAN's starts may include its result. In \"HSE06, relaxed\", levels and comparisons between sites take the lower of the two forms, unless that hole went over 4.2 Å away. Where it's over 0.1 eV the lower, those comparisons leave out the other methods' values that involve this charge, as a film's means always do. They leave out those values in every method where HSE06's hole didn't stay at the defect, and r²SCAN's lies over 0.2 eV above one that spread or went elsewhere. A formation energy has the Fermi level at the same method's conduction edge and has Kumagai and Oba's correction for a charge's images. A level (q/q′) is the Fermi level at which those charges' lowest forms tie. Unless they say otherwise, levels are counted from the same method's conduction edge in the perfect cell, with its atoms at rest, so a positive one is in the band. The valence edge is that cell's highest filled level, and a level under it means that the holes would rather be in the band. Two charges' forms may lie at different places, and what is calculated from both then includes the energy of that move. A site that has no such form, as one that traps nothing, has no value. At 30 sites of ten such defects in three compositions, r²SCAN's search was repeated with up to twice the starts and other random shakes. Of their 55 forms, 51 kept their energy within 0.05 eV. The other four differed by 0.3 to 0.5 eV (20 to 35% of r²SCAN's mean gap), two each way, so a search can miss a lower form. In cells four times as large, relaxed again in r²SCAN at the lower cutoff and with no new search, 55 formation energies moved by 0.13 eV, and 39 levels by 0.12 (root mean squares; both about 9% of that gap). Those of charged added O, of two holes and of two trapped electrons moved by up to 0.5. One lone hole spread further there. At the same structures, 16 r²SCAN levels differed in VASP by 0.04 eV, and 47 formation energies by 0.08 (root mean squares; 3 and 6% of that gap). From each method's conduction edge, 27 two-electron levels of added O, and of N, F or Cl in an O's place, lay on average 0.60 eV higher in r²SCAN than in the RPA with G₀W₀'s edge, and 0.42 higher in HSE06 (20 and 14% of G₀W₀'s gap). DD-PBE0's and HISS's differed from the RPA's by 2 and 4% of it (root mean squares). No energy or level of this defect in an amorphous film was compared with a measurement, so those and their trends with composition are unchecked. We found no sound measured energy of a peroxide of In, Ga or Zn. In crystals, the enthalpies of making Li₂O₂, SrO₂ and BaO₂ from their metals' oxides and O₂ were compared with measured ones, at 298 K and with r²SCAN's harmonic modes. HSE06's were too high by 0.29 eV for each added O (a root mean square; 49% of their size), which misses our bar of 0.2 eV, DD-PBE0's by 49%, HISS's by 41% and r²SCAN's by 27%. HSE06's changes between metals were off by 17% of the measured changes, within our bar of 50%. In crystalline β-Ga₂O₃ a spin resonance is put down to a hole that traps itself on one O, though that is disputed. r²SCAN's search found none there, which is a miss. HSE06's direct relaxation was added after that, and so doesn't count, but traps one, with its level 0.14 eV (3% of the gap) over the valence edge. HSE06's gap of amorphous InGaZnO₄ is 21% under measured ones, and DD-PBE0's and HISS's are 8 to 9% over."], "members": [{"member": "cell 1, site 117", "HSE06, relaxed": 0.31}, {"member": "cell 2, site 144", "HSE06, relaxed": 0.36}, {"member": "cell 3, site 104", "r²SCAN": -0.09, "HSE06": 0.29, "DD-PBE0": 0.66, "HISS": 0.55, "HSE06, relaxed": 0.54}, {"member": "cell 4, site 98", "r²SCAN": -0.09, "HSE06": 0.46, "DD-PBE0": 0.85, "HISS": 0.76, "HSE06, relaxed": 0.57}, {"member": "cell 5, site 73", "HSE06, relaxed": 0.23}, {"member": "cell 6, site 128", "HSE06, relaxed": 0.41}], "agreement": {"margin": 0.05, "all methods": {"on_each_member's_sign": {"agree": 0, "disagree": 2}, "on_each_pair's_order": {"agree": 0, "disagree": 0, "too_close_to_tell": 1}}, "r²SCAN against HSE06, relaxed": {"on_each_member's_sign": {"agree": 0, "disagree": 2}, "on_each_pair's_order": {"agree": 0, "disagree": 0, "too_close_to_tell": 1}, "mean_difference": -0.645, "mean_absolute_difference_as_percent_of_the_mean_size": 116.2, "mean_absolute_difference_in_changes_between_members_as_percent_of_their_mean_size": null}, "HSE06 against HSE06, relaxed": {"on_each_member's_sign": {"agree": 2, "disagree": 0}, "on_each_pair's_order": {"agree": 0, "disagree": 0, "too_close_to_tell": 1}, "mean_difference": -0.18, "mean_absolute_difference_as_percent_of_the_mean_size": 32.4, "mean_absolute_difference_in_changes_between_members_as_percent_of_their_mean_size": null}, "DD-PBE0 against HSE06, relaxed": {"on_each_member's_sign": {"agree": 2, "disagree": 0}, "on_each_pair's_order": {"agree": 0, "disagree": 0, "too_close_to_tell": 1}, "mean_difference": 0.2, "mean_absolute_difference_as_percent_of_the_mean_size": 36.0, "mean_absolute_difference_in_changes_between_members_as_percent_of_their_mean_size": null}, "HISS against HSE06, relaxed": {"on_each_member's_sign": {"agree": 2, "disagree": 0}, "on_each_pair's_order": {"agree": 0, "disagree": 0, "too_close_to_tell": 1}, "mean_difference": 0.1, "mean_absolute_difference_as_percent_of_the_mean_size": 18.0, "mean_absolute_difference_in_changes_between_members_as_percent_of_their_mean_size": null}}}, {"quantity": "the correlation energy U, which is the second electron's level less the first's, in eV", "methods_and_checks": ["Plane-wave PAW DFT in our DFT code, in periodic amorphous cells of about 72 metal atoms that a learned potential quenched and r²SCAN relaxed. r²SCAN found the structures, and the hybrids are single points there. DD-PBE0 has 1/ε∞ of exact exchange, and HISS is a double range-separated hybrid. Each site is an O that was chosen for having the largest share of its cell's highest filled level in r²SCAN. \"HSE06, relaxed\" is no single point, but has each structure converged again in HSE06. At each charge DFT relaxed starting structures about the site. Where a first round of those gave a form of the wanted sort, with an even number of electrons, a learned potential proposed more. The lowest form of that sort was taken, which needn't be the lowest in the cell. Where hops were searched, it then settled, step by step, into any lower minimum that it reaches with its charge kept, either over less than 0.2 eV or, if that minimum is no hop away, by a way no higher than its lowest hop. The film wasn't annealed about it. No atom comes or goes, and charge 0 is the perfect film. At +2 two O are bonded, as a peroxide. The first starts lay within about 3.5 Å of the chosen O, and were followed wherever they relaxed to. At +1 one hole is trapped, within 4.2 Å of the chosen O, and may lie on other atoms. A single hole counts as trapped if two atoms have at least 0.45 of its spin in r²SCAN, by Hirshfeld's moments. r²SCAN tends to spread a hole, and to distort the film too little about it. It may find none where a hybrid would, and the hybrids' single points may bind one too weakly. That, or a missed form, would make the correlation energy U too low. So a hole was also relaxed in HSE06 directly, with the metals pushed back from one O near the defect, and the spin set there. It began from r²SCAN's lowest minimum, or from the form with no hole, and r²SCAN's starts may include its result. In \"HSE06, relaxed\", levels and comparisons between sites take the lower of the two forms, unless that hole went over 4.2 Å away. Where it's over 0.1 eV the lower, those comparisons leave out the other methods' values that involve this charge, as a film's means always do. They leave out those values in every method where HSE06's hole didn't stay at the defect, and r²SCAN's lies over 0.2 eV above one that spread or went elsewhere. A formation energy has the Fermi level at the same method's conduction edge and has Kumagai and Oba's correction for a charge's images. A level (q/q′) is the Fermi level at which those charges' lowest forms tie. Unless they say otherwise, levels are counted from the same method's conduction edge in the perfect cell, with its atoms at rest, so a positive one is in the band. The valence edge is that cell's highest filled level, and a level under it means that the holes would rather be in the band. Two charges' forms may lie at different places, and what is calculated from both then includes the energy of that move. A site that has no such form, as one that traps nothing, has no value. At 30 sites of ten such defects in three compositions, r²SCAN's search was repeated with up to twice the starts and other random shakes. Of their 55 forms, 51 kept their energy within 0.05 eV. The other four differed by 0.3 to 0.5 eV (20 to 35% of r²SCAN's mean gap), two each way, so a search can miss a lower form. In cells four times as large, relaxed again in r²SCAN at the lower cutoff and with no new search, 55 formation energies moved by 0.13 eV, and 39 levels by 0.12 (root mean squares; both about 9% of that gap). Those of charged added O, of two holes and of two trapped electrons moved by up to 0.5. One lone hole spread further there. At the same structures, 16 r²SCAN levels differed in VASP by 0.04 eV, and 47 formation energies by 0.08 (root mean squares; 3 and 6% of that gap). From each method's conduction edge, 27 two-electron levels of added O, and of N, F or Cl in an O's place, lay on average 0.60 eV higher in r²SCAN than in the RPA with G₀W₀'s edge, and 0.42 higher in HSE06 (20 and 14% of G₀W₀'s gap). DD-PBE0's and HISS's differed from the RPA's by 2 and 4% of it (root mean squares). No energy or level of this defect in an amorphous film was compared with a measurement, so those and their trends with composition are unchecked. We found no sound measured energy of a peroxide of In, Ga or Zn. In crystals, the enthalpies of making Li₂O₂, SrO₂ and BaO₂ from their metals' oxides and O₂ were compared with measured ones, at 298 K and with r²SCAN's harmonic modes. HSE06's were too high by 0.29 eV for each added O (a root mean square; 49% of their size), which misses our bar of 0.2 eV, DD-PBE0's by 49%, HISS's by 41% and r²SCAN's by 27%. HSE06's changes between metals were off by 17% of the measured changes, within our bar of 50%. In crystalline β-Ga₂O₃ a spin resonance is put down to a hole that traps itself on one O, though that is disputed. r²SCAN's search found none there, which is a miss. HSE06's direct relaxation was added after that, and so doesn't count, but traps one, with its level 0.14 eV (3% of the gap) over the valence edge. HSE06's gap of amorphous InGaZnO₄ is 21% under measured ones, and DD-PBE0's and HISS's are 8 to 9% over."], "members": [{"member": "cell 1, site 117", "HSE06, relaxed": -0.21}, {"member": "cell 2, site 144", "HSE06, relaxed": -0.52}, {"member": "cell 3, site 104", "r²SCAN": 0.24, "HSE06": -0.89, "DD-PBE0": -0.96, "HISS": -1.37, "HSE06, relaxed": -0.42}, {"member": "cell 4, site 98", "r²SCAN": 0.03, "HSE06": -0.74, "DD-PBE0": -0.76, "HISS": -1.01, "HSE06, relaxed": -0.56}, {"member": "cell 5, site 73", "HSE06, relaxed": -0.74}, {"member": "cell 6, site 128", "HSE06, relaxed": -0.64}], "agreement": {"margin": 0.05, "all methods": {"on_each_member's_sign": {"agree": 0, "disagree": 1, "too_close_to_tell": 1}, "on_each_pair's_order": {"agree": 0, "disagree": 1}}, "r²SCAN against HSE06, relaxed": {"on_each_member's_sign": {"agree": 0, "disagree": 1, "too_close_to_tell": 1}, "on_each_pair's_order": {"agree": 1, "disagree": 0}, "mean_difference": 0.625, "mean_absolute_difference_as_percent_of_the_mean_size": 127.6, "mean_absolute_difference_in_changes_between_members_as_percent_of_their_mean_size": 50.0}, "HSE06 against HSE06, relaxed": {"on_each_member's_sign": {"agree": 2, "disagree": 0}, "on_each_pair's_order": {"agree": 0, "disagree": 1}, "mean_difference": -0.325, "mean_absolute_difference_as_percent_of_the_mean_size": 66.3, "mean_absolute_difference_in_changes_between_members_as_percent_of_their_mean_size": 207.1}, "DD-PBE0 against HSE06, relaxed": {"on_each_member's_sign": {"agree": 2, "disagree": 0}, "on_each_pair's_order": {"agree": 0, "disagree": 1}, "mean_difference": -0.37, "mean_absolute_difference_as_percent_of_the_mean_size": 75.5, "mean_absolute_difference_in_changes_between_members_as_percent_of_their_mean_size": 242.9}, "HISS against HSE06, relaxed": {"on_each_member's_sign": {"agree": 2, "disagree": 0}, "on_each_pair's_order": {"agree": 0, "disagree": 1}, "mean_difference": -0.7, "mean_absolute_difference_as_percent_of_the_mean_size": 142.9, "mean_absolute_difference_in_changes_between_members_as_percent_of_their_mean_size": 357.1}}}, {"quantity": "the formation energy at charge +2, in eV", "methods_and_checks": ["Plane-wave PAW DFT in our DFT code, in periodic amorphous cells of about 72 metal atoms that a learned potential quenched and r²SCAN relaxed. r²SCAN found the structures, and the hybrids are single points there. DD-PBE0 has 1/ε∞ of exact exchange, and HISS is a double range-separated hybrid. Each site is an O that was chosen for having the largest share of its cell's highest filled level in r²SCAN. \"HSE06, relaxed\" is no single point, but has each structure converged again in HSE06. At each charge DFT relaxed starting structures about the site. Where a first round of those gave a form of the wanted sort, with an even number of electrons, a learned potential proposed more. The lowest form of that sort was taken, which needn't be the lowest in the cell. Where hops were searched, it then settled, step by step, into any lower minimum that it reaches with its charge kept, either over less than 0.2 eV or, if that minimum is no hop away, by a way no higher than its lowest hop. The film wasn't annealed about it. No atom comes or goes, and charge 0 is the perfect film. At +2 two O are bonded, as a peroxide. The first starts lay within about 3.5 Å of the chosen O, and were followed wherever they relaxed to. At +1 one hole is trapped, within 4.2 Å of the chosen O, and may lie on other atoms. A single hole counts as trapped if two atoms have at least 0.45 of its spin in r²SCAN, by Hirshfeld's moments. r²SCAN tends to spread a hole, and to distort the film too little about it. It may find none where a hybrid would, and the hybrids' single points may bind one too weakly. That, or a missed form, would make the correlation energy U too low. So a hole was also relaxed in HSE06 directly, with the metals pushed back from one O near the defect, and the spin set there. It began from r²SCAN's lowest minimum, or from the form with no hole, and r²SCAN's starts may include its result. In \"HSE06, relaxed\", levels and comparisons between sites take the lower of the two forms, unless that hole went over 4.2 Å away. Where it's over 0.1 eV the lower, those comparisons leave out the other methods' values that involve this charge, as a film's means always do. They leave out those values in every method where HSE06's hole didn't stay at the defect, and r²SCAN's lies over 0.2 eV above one that spread or went elsewhere. A formation energy has the Fermi level at the same method's conduction edge and has Kumagai and Oba's correction for a charge's images. A level (q/q′) is the Fermi level at which those charges' lowest forms tie. Unless they say otherwise, levels are counted from the same method's conduction edge in the perfect cell, with its atoms at rest, so a positive one is in the band. The valence edge is that cell's highest filled level, and a level under it means that the holes would rather be in the band. Two charges' forms may lie at different places, and what is calculated from both then includes the energy of that move. A site that has no such form, as one that traps nothing, has no value. At 30 sites of ten such defects in three compositions, r²SCAN's search was repeated with up to twice the starts and other random shakes. Of their 55 forms, 51 kept their energy within 0.05 eV. The other four differed by 0.3 to 0.5 eV (20 to 35% of r²SCAN's mean gap), two each way, so a search can miss a lower form. In cells four times as large, relaxed again in r²SCAN at the lower cutoff and with no new search, 55 formation energies moved by 0.13 eV, and 39 levels by 0.12 (root mean squares; both about 9% of that gap). Those of charged added O, of two holes and of two trapped electrons moved by up to 0.5. One lone hole spread further there. At the same structures, 16 r²SCAN levels differed in VASP by 0.04 eV, and 47 formation energies by 0.08 (root mean squares; 3 and 6% of that gap). From each method's conduction edge, 27 two-electron levels of added O, and of N, F or Cl in an O's place, lay on average 0.60 eV higher in r²SCAN than in the RPA with G₀W₀'s edge, and 0.42 higher in HSE06 (20 and 14% of G₀W₀'s gap). DD-PBE0's and HISS's differed from the RPA's by 2 and 4% of it (root mean squares). No energy or level of this defect in an amorphous film was compared with a measurement, so those and their trends with composition are unchecked. We found no sound measured energy of a peroxide of In, Ga or Zn. In crystals, the enthalpies of making Li₂O₂, SrO₂ and BaO₂ from their metals' oxides and O₂ were compared with measured ones, at 298 K and with r²SCAN's harmonic modes. HSE06's were too high by 0.29 eV for each added O (a root mean square; 49% of their size), which misses our bar of 0.2 eV, DD-PBE0's by 49%, HISS's by 41% and r²SCAN's by 27%. HSE06's changes between metals were off by 17% of the measured changes, within our bar of 50%. In crystalline β-Ga₂O₃ a spin resonance is put down to a hole that traps itself on one O, though that is disputed. r²SCAN's search found none there, which is a miss. HSE06's direct relaxation was added after that, and so doesn't count, but traps one, with its level 0.14 eV (3% of the gap) over the valence edge. HSE06's gap of amorphous InGaZnO₄ is 21% under measured ones, and DD-PBE0's and HISS's are 8 to 9% over."], "members": [{"member": "cell 1, site 117", "r²SCAN": 2.78, "HSE06": 3.27, "DD-PBE0": 3.91, "HISS": 4.3, "HSE06, relaxed": 3.3}, {"member": "cell 2, site 144", "r²SCAN": 2.31, "HSE06": 2.72, "DD-PBE0": 3.35, "HISS": 3.63, "HSE06, relaxed": 2.73}, {"member": "cell 3, site 104", "r²SCAN": 2.16, "HSE06": 2.5, "DD-PBE0": 3.13, "HISS": 3.27, "HSE06, relaxed": 2.51}, {"member": "cell 4, site 98", "r²SCAN": 1.94, "HSE06": 2.29, "DD-PBE0": 2.93, "HISS": 3.2, "HSE06, relaxed": 2.34}, {"member": "cell 5, site 73", "r²SCAN": 2.86, "HSE06": 3.22, "DD-PBE0": 3.86, "HISS": 4.06, "HSE06, relaxed": 3.24}, {"member": "cell 6, site 128", "r²SCAN": 2.47, "HSE06": 2.8, "DD-PBE0": 3.44, "HISS": 3.77, "HSE06, relaxed": 2.82}], "agreement": {"margin": 0.05, "all methods": {"on_each_member's_sign": {"agree": 6, "disagree": 0}, "on_each_pair's_order": {"agree": 14, "disagree": 1}}, "HSE06 against r²SCAN": {"on_each_member's_sign": {"agree": 6, "disagree": 0}, "on_each_pair's_order": {"agree": 14, "disagree": 0, "too_close_to_tell": 1}, "mean_difference": 0.38, "mean_absolute_difference_as_percent_of_the_mean_size": 15.7, "mean_absolute_difference_in_changes_between_members_as_percent_of_their_mean_size": 15.4}, "DD-PBE0 against r²SCAN": {"on_each_member's_sign": {"agree": 6, "disagree": 0}, "on_each_pair's_order": {"agree": 14, "disagree": 0, "too_close_to_tell": 1}, "mean_difference": 1.02, "mean_absolute_difference_as_percent_of_the_mean_size": 42.0, "mean_absolute_difference_in_changes_between_members_as_percent_of_their_mean_size": 15.4}, "HISS against r²SCAN": {"on_each_member's_sign": {"agree": 6, "disagree": 0}, "on_each_pair's_order": {"agree": 14, "disagree": 1}, "mean_difference": 1.28, "mean_absolute_difference_as_percent_of_the_mean_size": 53.1, "mean_absolute_difference_in_changes_between_members_as_percent_of_their_mean_size": 37.0}, "HSE06, relaxed against r²SCAN": {"on_each_member's_sign": {"agree": 6, "disagree": 0}, "on_each_pair's_order": {"agree": 14, "disagree": 1}, "mean_difference": 0.403, "mean_absolute_difference_as_percent_of_the_mean_size": 16.7, "mean_absolute_difference_in_changes_between_members_as_percent_of_their_mean_size": 16.3}}}, {"quantity": "the formation energy at charge +1, in eV", "methods_and_checks": ["Plane-wave PAW DFT in our DFT code, in periodic amorphous cells of about 72 metal atoms that a learned potential quenched and r²SCAN relaxed. r²SCAN found the structures, and the hybrids are single points there. DD-PBE0 has 1/ε∞ of exact exchange, and HISS is a double range-separated hybrid. Each site is an O that was chosen for having the largest share of its cell's highest filled level in r²SCAN. \"HSE06, relaxed\" is no single point, but has each structure converged again in HSE06. At each charge DFT relaxed starting structures about the site. Where a first round of those gave a form of the wanted sort, with an even number of electrons, a learned potential proposed more. The lowest form of that sort was taken, which needn't be the lowest in the cell. Where hops were searched, it then settled, step by step, into any lower minimum that it reaches with its charge kept, either over less than 0.2 eV or, if that minimum is no hop away, by a way no higher than its lowest hop. The film wasn't annealed about it. No atom comes or goes, and charge 0 is the perfect film. At +2 two O are bonded, as a peroxide. The first starts lay within about 3.5 Å of the chosen O, and were followed wherever they relaxed to. At +1 one hole is trapped, within 4.2 Å of the chosen O, and may lie on other atoms. A single hole counts as trapped if two atoms have at least 0.45 of its spin in r²SCAN, by Hirshfeld's moments. r²SCAN tends to spread a hole, and to distort the film too little about it. It may find none where a hybrid would, and the hybrids' single points may bind one too weakly. That, or a missed form, would make the correlation energy U too low. So a hole was also relaxed in HSE06 directly, with the metals pushed back from one O near the defect, and the spin set there. It began from r²SCAN's lowest minimum, or from the form with no hole, and r²SCAN's starts may include its result. In \"HSE06, relaxed\", levels and comparisons between sites take the lower of the two forms, unless that hole went over 4.2 Å away. Where it's over 0.1 eV the lower, those comparisons leave out the other methods' values that involve this charge, as a film's means always do. They leave out those values in every method where HSE06's hole didn't stay at the defect, and r²SCAN's lies over 0.2 eV above one that spread or went elsewhere. A formation energy has the Fermi level at the same method's conduction edge and has Kumagai and Oba's correction for a charge's images. A level (q/q′) is the Fermi level at which those charges' lowest forms tie. Unless they say otherwise, levels are counted from the same method's conduction edge in the perfect cell, with its atoms at rest, so a positive one is in the band. The valence edge is that cell's highest filled level, and a level under it means that the holes would rather be in the band. Two charges' forms may lie at different places, and what is calculated from both then includes the energy of that move. A site that has no such form, as one that traps nothing, has no value. At 30 sites of ten such defects in three compositions, r²SCAN's search was repeated with up to twice the starts and other random shakes. Of their 55 forms, 51 kept their energy within 0.05 eV. The other four differed by 0.3 to 0.5 eV (20 to 35% of r²SCAN's mean gap), two each way, so a search can miss a lower form. In cells four times as large, relaxed again in r²SCAN at the lower cutoff and with no new search, 55 formation energies moved by 0.13 eV, and 39 levels by 0.12 (root mean squares; both about 9% of that gap). Those of charged added O, of two holes and of two trapped electrons moved by up to 0.5. One lone hole spread further there. At the same structures, 16 r²SCAN levels differed in VASP by 0.04 eV, and 47 formation energies by 0.08 (root mean squares; 3 and 6% of that gap). From each method's conduction edge, 27 two-electron levels of added O, and of N, F or Cl in an O's place, lay on average 0.60 eV higher in r²SCAN than in the RPA with G₀W₀'s edge, and 0.42 higher in HSE06 (20 and 14% of G₀W₀'s gap). DD-PBE0's and HISS's differed from the RPA's by 2 and 4% of it (root mean squares). No energy or level of this defect in an amorphous film was compared with a measurement, so those and their trends with composition are unchecked. We found no sound measured energy of a peroxide of In, Ga or Zn. In crystals, the enthalpies of making Li₂O₂, SrO₂ and BaO₂ from their metals' oxides and O₂ were compared with measured ones, at 298 K and with r²SCAN's harmonic modes. HSE06's were too high by 0.29 eV for each added O (a root mean square; 49% of their size), which misses our bar of 0.2 eV, DD-PBE0's by 49%, HISS's by 41% and r²SCAN's by 27%. HSE06's changes between metals were off by 17% of the measured changes, within our bar of 50%. In crystalline β-Ga₂O₃ a spin resonance is put down to a hole that traps itself on one O, though that is disputed. r²SCAN's search found none there, which is a miss. HSE06's direct relaxation was added after that, and so doesn't count, but traps one, with its level 0.14 eV (3% of the gap) over the valence edge. HSE06's gap of amorphous InGaZnO₄ is 21% under measured ones, and DD-PBE0's and HISS's are 8 to 9% over."], "members": [{"member": "cell 1, site 117", "HSE06, relaxed": 1.75}, {"member": "cell 2, site 144", "HSE06, relaxed": 1.63}, {"member": "cell 3, site 104", "r²SCAN": 0.96, "HSE06": 1.7, "DD-PBE0": 2.04, "HISS": 2.32, "HSE06, relaxed": 1.47}, {"member": "cell 4, site 98", "r²SCAN": 0.96, "HSE06": 1.51, "DD-PBE0": 1.84, "HISS": 2.11, "HSE06, relaxed": 1.45}, {"member": "cell 5, site 73", "HSE06, relaxed": 1.99}, {"member": "cell 6, site 128", "HSE06, relaxed": 1.73}], "agreement": {"margin": 0.05, "all methods": {"on_each_member's_sign": {"agree": 2, "disagree": 0}, "on_each_pair's_order": {"agree": 0, "disagree": 0, "too_close_to_tell": 1}}, "r²SCAN against HSE06, relaxed": {"on_each_member's_sign": {"agree": 2, "disagree": 0}, "on_each_pair's_order": {"agree": 0, "disagree": 0, "too_close_to_tell": 1}, "mean_difference": -0.5, "mean_absolute_difference_as_percent_of_the_mean_size": 34.2, "mean_absolute_difference_in_changes_between_members_as_percent_of_their_mean_size": null}, "HSE06 against HSE06, relaxed": {"on_each_member's_sign": {"agree": 2, "disagree": 0}, "on_each_pair's_order": {"agree": 0, "disagree": 0, "too_close_to_tell": 1}, "mean_difference": 0.145, "mean_absolute_difference_as_percent_of_the_mean_size": 9.9, "mean_absolute_difference_in_changes_between_members_as_percent_of_their_mean_size": null}, "DD-PBE0 against HSE06, relaxed": {"on_each_member's_sign": {"agree": 2, "disagree": 0}, "on_each_pair's_order": {"agree": 0, "disagree": 0, "too_close_to_tell": 1}, "mean_difference": 0.48, "mean_absolute_difference_as_percent_of_the_mean_size": 32.9, "mean_absolute_difference_in_changes_between_members_as_percent_of_their_mean_size": null}, "HISS against HSE06, relaxed": {"on_each_member's_sign": {"agree": 2, "disagree": 0}, "on_each_pair's_order": {"agree": 0, "disagree": 0, "too_close_to_tell": 1}, "mean_difference": 0.755, "mean_absolute_difference_as_percent_of_the_mean_size": 51.7, "mean_absolute_difference_in_changes_between_members_as_percent_of_their_mean_size": null}}}]}